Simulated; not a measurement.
{"formula": "Sc2Si2O7", "space_group": "Fd-3m", "property": "electric field gradients and quadrupole couplings", "method": {"name": "r²SCAN", "program": "dft", "known_error": "In our tests on 74 crystals, 83 quadrupole couplings of various elements lay typically 10% from the measured ones, and within 25% four times in five, though small ones can be far off."}, "notes": ["The gradients are for atoms at rest. Vzz is the tensor's principal value of largest size. A coupling is the size of eQVzz/h, for the isotope's tabulated quadrupole moment Q (Stone, IAEA, INDC(NDS)-0833, 2021). A site's number counts its element's sites in the structure's order.", "The remaining notes are on the crystal's structure and ground state.", "The measured crystal that matches it was made under high pressure, and may be only metastable at normal pressure.", "A real form can lie above another if it is made at high pressure or temperature. DFT can also misrank two forms, as r²SCAN puts rutile above anatase, and hcp Co above bcc.", "The gap in r²SCAN is typically 20 to 30% too narrow, by our tests."], "caution": "Some of these results are doubtful; see the notes after them.", "values": {"sites": {"Sc": {"Vzz_1e21_V_per_m2": -6.27, "asymmetry": 0.0, "Vzz_axis": "along ⟨111⟩ (towards a neighbouring O)", "isotope": "45Sc", "quadrupole_coupling_size_MHz": 33.3, "highest_NQR_line_MHz": 7.14}, "Si": {"Vzz_1e21_V_per_m2": 0.29, "asymmetry": 0.0}, "O1": {"Vzz_1e21_V_per_m2": 0.0}, "O2": {"Vzz_1e21_V_per_m2": -4.83, "asymmetry": 0.93, "isotope": "17O", "quadrupole_coupling_size_MHz": 2.99, "highest_NQR_line_MHz": 0.8}}}, "structure": {"origin_choice": 2, "cell": {"a": 9.286}, "sites": [["Sc", "16c", 0, 0, 0], ["Si", "16d", 0.5, 0.5, 0.5], ["O", "8a", 0.125, 0.125, 0.125], ["O", "48f", 0.4261, 0.125, 0.125]], "relaxed_in": "r²SCAN", "starting_structure": "a measured one from the Crystallography Open Database"}, "ground_state": {"method": "r²SCAN", "program": "dft", "energy_above_hull_meV_per_atom": 68, "magnetic_order": "none"}, "notes_on_the_results": {"notes": ["Where the asymmetry is near 1, Vzz's sign and axis say little.", "The remaining notes are on the crystal's structure and ground state.", "The crystal lies 68 meV per atom above another structure of this formula, a measured one (COD 1528085) in space group C2/m."]}, "run_times": {"this_property": ["r²SCAN single point with electric field gradients (22 atoms, 6×6×6 k-mesh): 5 s on 4 vCPUs (AMD EPYC)."]}}